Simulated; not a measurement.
{"formula": "BaPt2Ga", "space_group": "Pmmn", "property": "orbital make-up of the electronic states", "method": {"name": "r²SCAN, with Löwdin's projections of the states", "program": "our DFT code", "known_error": "In our tests on 61 crystals, our DFT code and VASP agreed within 0.05 eV on a centre and 1 point on a share nine times in ten, but another choice of orbitals often changes a share by 10 to 60% of itself, and typically moves a centre by 0.1 eV, or by 0.3 for an early metal's d and 0.7 for a metal's p."}, "notes": ["Our DFT code projects the states on free atoms' orbitals, made orthogonal by Löwdin's method, and our own script averages over energy, so counts and shares are approximate.", "A shell's centre is the mean energy of the middle 80% of its filled states, over all its element's atoms, and its marks are the means around their 10% and 90% points. Its count includes its share of the bonds, so a formally empty shell has one too.", "Energies are from the Fermi level, and states are counted down to −12 eV, or −17 for Ba 5p, Ga 4s and Ga 4p. A shell may have gaps between its marks, so its centre is a mean and needn't be a level. Weight in a distant band can pull a mark far out, and the centre too.", "Densities of states are of both spins, and are converged to about 5%, except beside narrow peaks and in dips. Those at the Fermi level are averaged over about 0.1 eV, so beside a steep edge they take in its tail.", "The rest of the states lies in shells that aren't named, such as most elements' outer s, or in no orbital, as between the atoms. Most metals' empty p shells aren't projected on, so their neighbours' counts and shares take in part of that weight.", "The empty d shell of Ba is projected on for the shares, and not for the counts.", "The d shell of Ba is wide enough to take in part of the neighbours' states, so its weight at the Fermi level can be too high.", "These states are calculated without spin–orbit coupling, which would split Ba 5p and Pt 5d."], "values": {"filled_shells": {"Ba 5p": {"electrons_per_atom": 6.0, "centre_eV": -13.59, "lower_mark_eV": -13.8, "upper_mark_eV": -13.1}, "Pt 5d": {"electrons_per_atom": 9.2, "centre_eV": -3.07, "lower_mark_eV": -5.0, "upper_mark_eV": -1.4}, "Ga 4s": {"electrons_per_atom": 1.3, "centre_eV": -6.96, "lower_mark_eV": -8.7, "upper_mark_eV": -1.9}, "Ga 4p": {"electrons_per_atom": 2.4, "centre_eV": -3.37, "lower_mark_eV": -6.5, "upper_mark_eV": -0.6}}, "states_at_the_fermi_level_per_eV_per_atom": 0.31, "mean_states_per_eV_per_atom_in_ranges_from_the_fermi_level": {"−1.5 to 0 eV": 0.58, "−0.3 to 0 eV": 0.28, "0 to 0.3 eV": 0.33, "0 to 1.5 eV": 0.49}, "shares_at_the_fermi_level_percent": {"Ga 4p": 35, "Pt 5d": 26, "Ba 5d": 16, "Ga 4s": 5, "the rest": 17}, "states_at_the_fermi_level_per_eV_per_atom_of_its_element": {"Ba 5d": 0.2, "Pt 5d": 0.16, "Ga 4s": 0.061, "Ga 4p": 0.43}}, "structure": {"origin_choice": 2, "cell": {"a": 4.363, "b": 7.029, "c": 6.196}, "sites": [["Ba", "2a", 0.25, 0.25, 0.134], ["Pt", "4e", 0.25, 0.0568, 0.6232], ["Ga", "2b", 0.25, 0.75, 0.3848]], "relaxed_in": "r²SCAN", "starting_structure": "a calculated one from the Alexandria database"}, "ground_state": {"method": "r²SCAN", "program": "our DFT code", "energy_above_hull_meV_per_atom": 39, "magnetic_order": "none"}, "notes_on_the_results": {"notes": ["Within 1.5 eV of the Fermi level the density of states, per eV and atom and averaged over about 0.1 eV, is highest (1.50) at −1.40 eV. Within 1.5 eV of the Fermi level it is lowest (0.27) at −0.20 eV."]}, "run_times": {"this_property": ["Our DFT code, r²SCAN single point with density of states, 2 runs (8 atoms, 240 k-points, 1,650-point k-mesh for the density of states): 22 s each on 16 vCPUs (AMD EPYC).", "Of these, the runs added for the analysis of the shells (methods run: r²SCAN) used 5.9 vCPU-minutes.", "Of these, the runs added for the analysis of the Fermi level (methods run: r²SCAN) used 5.9 vCPU-minutes.", "A calculation may also rest on runs that weren't added for it."]}}